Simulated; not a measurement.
{"formula": "Sc5Co2Rh", "space_group": "I4/mcm", "property": "Bader charges", "method": {"name": "r²SCAN, with Bader's analysis of the density", "program": "our DFT code", "known_error": "In our tests on over 100 crystals, our DFT code's and VASP's mean charges of an element differed by 0.01 e in the median, and by about 0.3 e at most, in perchlorates, where our DFT code's match a calculation with all the electrons."}, "notes": ["Sites are numbered by element in the order of the structure's list, and are given only where an element's atoms differ by 0.05 e or more.", "A Bader charge is not an oxidation state: in a salt it's usually smaller, and in an alloy it also counts how the atoms share the space.", "Our own script averages the atoms' charges, and gives any maximum of the density on a bond between two like atoms of a non-metal or metalloid to those atoms.", "Electrons between the atoms, as in an electride, count as an atom's unless the density has a maximum there.", "The remaining notes are on the crystal's structure and ground state.", "r²SCAN puts the magnetic metals Cr, Fe and Co too low in energy beside many of their compounds, so one that has been made can seem unstable, most of all where that element is among its competing phases.", "r²SCAN can give a metal moments that are too large, or that the real one lacks, and can choose the wrong order."], "caution": "The crystal's structure or ground state is in some doubt; see the notes after the results.", "structure": {"cell": {"a": 6.583, "c": 13.619}, "sites": [["Sc", "4c", 0, 0, 0], ["Sc", "16l", 0.1775, 0.6775, 0.1432], ["Co", "8h", 0.3841, 0.8841, 0], ["Rh", "4a", 0, 0, 0.25]], "relaxed_in": "r²SCAN", "starting_structure": "a calculated one from the Alexandria database"}, "values": {"mean_charges_e": {"Sc": 1.38, "Co": -1.93, "Rh": -3.03}, "charges_of_unlike_sites_e": {"Sc1": 1.31, "Sc2": 1.4}, "mean_basin_volumes_Å3": {"Sc": 12.6, "Co": 23.5, "Rh": 37.3}}, "ground_state": {"method": "r²SCAN", "program": "our DFT code", "energy_above_hull_meV_per_atom": 53, "magnetic_order": "antiferromagnetic", "kind_of_order_is_decided_in_this_method": false}, "notes_on_the_results": {"notes": ["The remaining notes are on the crystal's structure and ground state.", "The magnetic order is undecided, since the lowest states are too close to rank with confidence."]}, "run_times": {"this_property": ["Our DFT code, r²SCAN single point with Bader charges (32 atoms, 196 k-points, spin-polarised): 2.1 min on 16 vCPUs (AMD EPYC)."]}}